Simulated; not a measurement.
{"formula": "GdZnAsO", "space_group": "P4/nmm", "property": "band gap and magnetic moments under pressure", "method": {"name": "r²SCAN, from cells of slightly less and more volume with the shape and atoms relaxed, at 0 K", "program": "dft", "known_error": "In our tests of r²SCAN on nine mostly stiff crystals without moments, the gap's dE/d ln V was on average 1.0 eV from the measured one and its dE/dP 7 meV per GPa, though a soft crystal's error per GPa can be many times that, and those tests say nothing of a magnet's slopes."}, "notes": ["The remaining notes are on the crystal's structure and ground state.", "The gap in r²SCAN is typically 20 to 30% too narrow, by our tests.", "r²SCAN can choose the wrong magnetic order, or give one to a crystal that really has none."], "caution": "Some of these results are doubtful; see the notes after them.", "values": {"gap_slope_with_pressure_meV_per_GPa": -0.6, "gap_slope_with_log_volume_eV": 0.05, "least_direct_gap_slope_with_log_volume_eV": 0.05, "log_moment_slope_with_log_volume": 0.01, "hydrostatic_bulk_modulus_GPa": 79.2}, "structure": {"origin_choice": 2, "cell": {"a": 3.967, "c": 8.923}, "sites": [["Gd", "2c", 0.25, 0.25, 0.3738], ["Zn", "2a", 0.75, 0.25, 0], ["As", "2c", 0.25, 0.25, 0.822], ["O", "2b", 0.75, 0.25, 0.5]], "relaxed_in": "r²SCAN", "starting_structure": "a calculated one from the Materials Project"}, "ground_state": {"method": "r²SCAN", "program": "dft", "energy_above_hull_meV_per_atom": 0, "band_gap_eV": 1.36, "magnetic_order": "antiferromagnetic"}, "notes_on_the_results": {"notes": ["With 2% less and more volume (steps of 0.02 in ln V), and the shape and atoms relaxed, in the same magnetic order, the pressure changes by +1.65 and −1.52 GPa, which is a bulk modulus of 79.2 GPa. Each 1% of volume changes a by 0.26% and c by 0.48%.", "The r²SCAN gap changes by −4 meV when squeezed and by −2 meV when stretched, so dE/d ln V is 0.05 eV and dE/dP is −0.6 meV per GPa. The two sides differ, so that slope is rough.", "The gap stays direct, so the least direct gap has nearly the same slope.", "The integral of the spin density's size, which is 1.77 μB per atom, changes by −0.03% when squeezed and by +0.03% when stretched, so d ln m/d ln V is 0.01.", "A slope of under 1 eV in the volume is within the method's error, so even its sign is unsure."]}, "run_times": {"this_property": ["r²SCAN relaxation in a fixed cell, 5 runs (8 atoms, 294 k-points, spin-polarised): from 15 s (2 steps) to 26 s (3 steps) on 16 vCPUs (AMD EPYC), summing to 98 s.", "r²SCAN single point with band energies, 3 runs (8 atoms, 294 k-points, bands at 24 k-points, spin-polarised): 26 to 33 s each on 4 vCPUs (AMD EPYC), summing to 90 s.", "Together these used 32 vCPU-minutes."]}}